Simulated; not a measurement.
{"formula": "CaLa3Ru", "space_group": "Pmmm", "property": "Bader charges", "method": {"name": "r²SCAN, with Bader's analysis of the density", "program": "our DFT code", "known_error": "In our tests on over 100 crystals, our DFT code's and VASP's mean charges of an element differed by 0.01 e in the median, and by about 0.3 e at most, in perchlorates, where our DFT code's match a calculation with all the electrons."}, "notes": ["Sites are numbered by element in the order of the structure's list, and are given only where an element's atoms differ by 0.05 e or more.", "A Bader charge is not an oxidation state: in a salt it's usually smaller, and in an alloy it also counts how the atoms share the space.", "Our own script averages the atoms' charges, and gives any maximum of the density on a bond between two like atoms of a non-metal or metalloid to those atoms.", "Electrons between the atoms, as in an electride, count as an atom's unless the density has a maximum there."], "structure": {"cell": {"a": 4.111, "b": 5.658, "c": 7.952}, "sites": [["Ca", "1a", 0, 0, 0], ["La", "1c", 0, 0, 0.5], ["La", "2t", 0.5, 0.5, 0.2581], ["Ru", "1g", 0, 0.5, 0.5]], "relaxed_in": "r²SCAN", "starting_structure": "a calculated one from the Alexandria database"}, "values": {"mean_charges_e": {"Ca": 0.51, "La": 0.49, "Ru": -1.99}, "charges_of_unlike_sites_e": {"La1": 0.45, "La2": 0.52}, "mean_basin_volumes_Å3": {"Ca": 33.1, "La": 39.6, "Ru": 33.1}}, "ground_state": {"method": "r²SCAN", "program": "our DFT code", "energy_above_hull_meV_per_atom": 53, "magnetic_order": "none"}, "run_times": {"this_property": ["Our DFT code, r²SCAN single point with Bader charges (5 atoms, 490 k-points): 30 s on 4 vCPUs (Intel Xeon)."]}}